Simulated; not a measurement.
{"formula": "Sb2Te3", "space_group": "R-3m", "property": "the gap in a hybrid whose share of exact exchange follows the crystal's screening", "method": {"name": "a dielectric-dependent hybrid, starting from the crystal as relaxed in r²SCAN+rVV10", "program": "dft", "run_in": "DD-r²SCANH", "by_quantity": ["band gap: DD-r²SCANH; without spin–orbit coupling, which may invert its bands"], "in_general": "DD-r²SCANH is r²SCAN with a share 1/ε∞ of exact exchange at every range. Elements beyond Ni bring spin–orbit coupling, except beside some lanthanides. Zero-point motion, narrowing wide gaps by up to 1 eV, is omitted. Allowing for both, over 39 solids (Riemelmoser et al., 2026, Nat. Commun. 17, 8323) its mean error was 0.1 eV for gaps under 4.5 eV and 0.4 above. HSE06 rivals it only below 2 eV. The DFT code gives the permittivity and the levels, and our own scripts find the band edges among them.", "caveats": ["This hybrid has no fitted number, but its authors chose r²SCAN as its base by agreement with measured band gaps, and this crystal may have been among those compared."]}, "caution": "Some of these results are doubtful; see the notes after them.", "values": {"band_gap_by_DD-r²SCANH_in_eV": null, "excess_of_the_least_direct_gap_over_the_band_gap_by_DD-r²SCANH_in_eV": null, "electronic_permittivity_by_r²SCAN": 38.4}, "structure": {"cell": {"a": 4.284, "c": 31}, "sites": [["Sb", "6c", 0, 0, 0.3971], ["Te", "3a", 0, 0, 0], ["Te", "6c", 0, 0, 0.2148]], "relaxed_in": "r²SCAN+rVV10", "starting_structure": "a measured one from the Crystallography Open Database"}, "notes_on_the_results": {"notes": ["The DFT code calculated the crystal as relaxed in r²SCAN+rVV10, with no atom moved, in the dielectric-dependent hybrid DD-r²SCANH, which here is r²SCAN with 2.6% exact exchange at every range.", "That share is the inverse of the electronic permittivity, which by perturbation theory in r²SCAN is 38.4, the mean of the principal values 25.6, 44.8 and 44.8. One share is a rough description of screening that differs so much by direction.", "Band gap in DD-r²SCANH, without spin–orbit coupling: 0.37 eV, direct, at Γ.", "The gap with the coupling isn't given. The coupling leaves r²SCAN with a gap of only 0.09 eV, so this calculation can't rule out that it inverts the bands, which this hybrid would misjudge."]}, "run_times": {"this_calculation": ["r²SCAN DFPT permittivity and Born charges with their ground state (5 atoms, 338 k-points, 12,544-point non-uniform k-mesh for the field's response in a reduced basis): 59 min on 32 vCPUs (AMD EPYC).", "r²SCAN-based global hybrid single point (5 atoms, 100 k-points): 13 s on 16 vCPUs (AMD EPYC).", "r²SCAN-based global hybrid single point with band energies, 4 runs (5 atoms, 100 k-points): from 30 s (bands at 3 k-points) to 67 s (bands at 8 k-points) on 16 vCPUs, summing to 3.0 min.", "r²SCAN+SOC single point with band energies (5 atoms, 100 k-points, with a search for the band edges over many further k-points): 50 s on 16 vCPUs (Intel Xeon).", "Together these used 32 vCPU-hours."]}}